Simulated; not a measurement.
{"formula": "Hf2TaInC2", "space_group": "P6_3/mmc", "property": "electric field gradients and quadrupole couplings", "method": {"name": "r²SCAN", "program": "dft", "known_error": "In our tests on 74 crystals, 83 quadrupole couplings of various elements lay typically 10% from the measured ones, and within 25% four times in five, though small ones can be far off."}, "notes": ["The gradients are for atoms at rest. Vzz is the tensor's principal value of largest size. A coupling is the size of eQVzz/h, for the isotope's tabulated quadrupole moment Q (Stone, IAEA, INDC(NDS)-0833, 2021).", "Spin–orbit coupling is left out, which can move the gradients at and beside Hf, Ta and In. In our tests it moved some heavy elements' by next to nothing, and Bi's in Bi₂Se₃ by over half."], "caution": "Some of these results are doubtful; see the notes after them.", "structure": {"cell": {"a": 3.277, "c": 19.679}, "sites": [["Hf", "4f", "1/3", "2/3", 0.1239], ["Ta", "2a", 0, 0, 0], ["In", "2b", 0, 0, 0.25], ["C", "4f", "1/3", "2/3", 0.5652]], "relaxed_in": "r²SCAN", "starting_structure": "a calculated one, made by putting other elements into a structure from the Materials Project or the Crystallography Open Database and relaxing it with the learned potential PET-OMat"}, "values": {"sites": {"Hf": {"Vzz_1e21_V_per_m2": 14.6, "asymmetry": 0.0, "isotope": "177Hf", "quadrupole_coupling_size_MHz": 1187, "highest_NQR_line_MHz": 254}, "Ta": {"Vzz_1e21_V_per_m2": -6.37, "asymmetry": 0.0, "isotope": "181Ta", "quadrupole_coupling_size_MHz": 488, "highest_NQR_line_MHz": 105}, "In": {"Vzz_1e21_V_per_m2": -23.3, "asymmetry": 0.0, "Vzz_axis": "along c", "isotope": "115In", "quadrupole_coupling_size_MHz": 435, "highest_NQR_line_MHz": 72.6}, "C": {"Vzz_1e21_V_per_m2": 0.27, "asymmetry": 0.0}}}, "ground_state": {"method": "r²SCAN", "program": "dft", "energy_above_hull_meV_per_atom": 3, "magnetic_order": "none"}, "notes_on_the_results": {"notes": ["By Löwdin's projections, In's p orbital along the axis of Vzz holds 1.04 electrons, and the two across it 0.64 each on average. These counts move charge from anions to cations, so they compare only between sites with like neighbours, and to about 0.03 electron. In our tests such counts followed large changes of a gradient, but not always those of about 10%.", "At Hf, Ta and C, a coarser mesh of k-points may change the gradient by up to a quarter, or by 0.04 × 10²¹ V/m² where it is small."]}, "run_times": {"this_property": ["r²SCAN single point with electric field gradients (12 atoms, 1,444 k-points): 14 s on 16 vCPUs (AMD EPYC).", "r²SCAN single point with electric field gradients (12 atoms, 675 k-points): 18 s on 4 vCPUs (AMD EPYC).", "r²SCAN single point (12 atoms, 675 k-points): 26 s on 4 vCPUs (AMD EPYC).", "Together these used 6.7 vCPU-minutes."]}}